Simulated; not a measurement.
{"formula": "BaSrZn2O2Se2", "space_group": "P3m1", "property": "point defect", "of": {"defect": "K on Ba's site"}, "method": {"name": "HSE06 supercell at one k-point, with the atoms held where r²SCAN left them after a search in PBEsol, and corrected for its size", "program": "VASP 6.6.1, with our DFT code for the band gap and the permittivities, and pydefect 0.10.1 for the correction", "known_error": "Only two deep acceptors' levels were checked, which were 0.06 and 0.13 eV deeper than measured; it binds localised holes less deeply than our study in r²SCAN, by up to 2 eV in the widest gaps."}, "notes": ["Charges from +1 to −1 were calculated, in a supercell of 56 atoms whose images lie 10.8 Å apart. There, at one mean-value k-point, away from Γ, VASP relaxed ten defect structures with PBEsol, and then, with r²SCAN, the best at each charge that the defect held. A relaxation stops, often at its first step in the second functional, once it is predicted to gain under 4 meV more in the first or 8 meV in the second, and that gain is counted. One that runs out of steps may have up to 50 meV left. The size correction (after Kumagai and Oba) uses a static permittivity of 9.0 to 11.9 by axis.", "Only the nearest neighbours are listed, so longer bonds may be left out.", "The remaining notes are on the crystal's structure and ground state.", "The gap in r²SCAN is typically 20 to 30% too narrow, by our tests."], "caution": "Some of these results are doubtful; see the notes after them.", "values": {"host_band_gap_eV": 3.14, "stable_charges": [0, -1], "further_charges_may_be_stable": true, "transition_levels": [{"charges": "0/-1", "above_valence_band_eV": null, "below_conduction_band_eV": null}]}, "structure": {"cell": {"a": 4.091, "c": 12.048}, "sites": [["Ba", "1a", 0, 0, 0], ["Sr", "1b", "1/3", "2/3", 0.4996], ["Zn", "1c", "2/3", "1/3", 0.2891], ["Zn", "1c", "2/3", "1/3", 0.7716], ["O", "1c", "2/3", "1/3", 0.4456], ["O", "1c", "2/3", "1/3", 0.9285], ["Se", "1a", 0, 0, 0.6974], ["Se", "1b", "1/3", "2/3", 0.2145]], "relaxed_in": "r²SCAN", "starting_structure": "a calculated one from the Open Quantum Materials Database"}, "ground_state": {"method": "r²SCAN", "program": "our DFT code", "energy_above_hull_meV_per_atom": 24, "magnetic_order": "none"}, "notes_on_the_results": {"notes": ["VASP then ran HSE06 on two of the defect's structures and on the perfect cell, with the atoms held. Those are the states that were stable in r²SCAN or might become so, and the hybrid hasn't tested any other charge. The valence-band top is the perfect cell's highest level, moved by r²SCAN's step from its k-point to the true top, and the gap of 3.1 eV is HSE06's by our DFT code.", "As the Fermi level rises through the gap, the defect's charge goes from 0 to −1. (0/−1) isn't settled: at a charge of 0, the study in r²SCAN, with self-interaction taken out, traps its hole, and the hybrid binds it less than that study does, and by under 0.6 eV if at all, on a structure from that study. It isn't known whether the defect can turn positive.", "Counting from the valence-band top, the study from r²SCAN's energies, in the same gap, has (0/−1) at 0.46 eV. That study's energy at a charge of 0 isn't plain r²SCAN's, whose self-interaction tends to spread a carrier. The trapped hole's energy is taken from its orbital, as calculated in the same structure without that carrier.", "At a charge of −1, it has 3 O at 2.62 Å and 3 Se at 3.48 Å, where Ba had 3 O at 2.51 Å and 3 Se at 3.50 Å.", "With self-interaction taken out, the study in r²SCAN traps a hole 0.46 eV from the valence-band top, at a charge of 0. Methods can differ by half an eV or more on such a carrier, even on one structure.", "These further numbers aren't settled. A state at a charge of 0 isn't counted, since a carrier is bound less than in r²SCAN with its self-interaction taken out. If it is counted, then by HSE06's own states, at 0 and −1, (0/−1) lies 0.03 eV above the valence-band top.", "No starting structure put a second hole into the first one's distortion, so a state with two may lie lower than any here, which would deepen its level or add one.", "HSE06 often makes so wide a gap too narrow, by a few tenths of an eV or, in the widest, by over 2 eV, so levels may lie further from one edge or both than is given, and one just inside the true gap may be missed."]}, "run_times": {"this_property": ["Our DFT code, r²SCAN single point (8 atoms, 72 k-points): 9 s on 4 vCPUs (AMD EPYC).", "Our DFT code, HSE06 single point (8 atoms, 72 k-points): 26 s on 16 vCPUs (AMD EPYC).", "Our DFT code, r²SCAN single point with band energies (8 atoms, 144 k-points, bands at 4 k-points): 9 s on 4 vCPUs (AMD EPYC).", "Our DFT code, r²SCAN DFPT Γ-point phonons, permittivity and Born charges with their ground state (8 atoms, 144 k-points, further k-points of its own for the field's response): 45 s on 16 vCPUs (AMD EPYC).", "pydefect, finite-size charge corrections, 17 runs: 2 to 4 s each on 4 vCPUs, summing to 50 s.", "Its runs, timed or not, include those on the perfect crystal, and the semilocal search for the defect's structures."]}}